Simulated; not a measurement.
{"formula": "Hf2MoCo3", "space_group": "P6_3/mmc", "property": "electric field gradients and quadrupole couplings", "method": {"name": "r²SCAN", "program": "dft", "known_error": "In our tests on 74 crystals, none a known magnet or with a U, 83 quadrupole couplings lay typically 10% from the measured ones, but small ones can be far off, and in four salts with nearly degenerate d orbitals Fe's Mössbauer splittings were mostly 1.6 to 3 times too large."}, "notes": ["The gradients are for atoms at rest. Vzz is the tensor's principal value of largest size. A coupling is the size of eQVzz/h, for the isotope's tabulated quadrupole moment Q (Stone, IAEA, INDC(NDS)-0833, 2021).", "Spin–orbit coupling is left out, which can move the gradients at and beside Hf. In our tests it moved some heavy elements' by next to nothing, and Bi's in Bi₂Se₃ by over half.", "The remaining notes are on the crystal's structure and ground state.", "r²SCAN puts the magnetic metals Cr, Fe and Co too low in energy beside many of their compounds, so one that has been made can seem unstable, most of all where that element is among its competing phases.", "r²SCAN can give a metal moments that are too large, or that the real one lacks, and can choose the wrong order."], "caution": "Some of these results are doubtful; see the notes after them.", "structure": {"cell": {"a": 5.033, "c": 8.07}, "sites": [["Hf", "4f", "1/3", "2/3", 0.0609], ["Mo", "2a", 0, 0, 0], ["Co", "6h", 0.8272, 0.6544, 0.25]], "relaxed_in": "r²SCAN", "starting_structure": "a calculated one, made by putting other elements into a structure from the Materials Project or the Crystallography Open Database and relaxing it with the learned potential PET-OMat"}, "values": {"sites": {"Hf": {"Vzz_1e21_V_per_m2": 6.81, "asymmetry": 0.17, "isotope": "177Hf", "quadrupole_coupling_size_MHz": 555, "highest_NQR_line_MHz": 119}, "Mo": {"Vzz_1e21_V_per_m2": -3.41, "asymmetry": 0.26, "isotope": "95Mo", "quadrupole_coupling_size_MHz": 1.81, "highest_NQR_line_MHz": 0.537}, "Co": {"Vzz_1e21_V_per_m2": 3.27, "asymmetry": 0.25, "Vzz_axis": "at right angles to c", "isotope": "59Co", "quadrupole_coupling_size_MHz": 33.2, "highest_NQR_line_MHz": 7.06}}}, "ground_state": {"method": "r²SCAN", "program": "dft", "energy_above_hull_meV_per_atom": 95, "magnetic_order": "antiferromagnetic"}, "notes_on_the_results": {"notes": ["By Löwdin's projections, Co's d orbitals hold 7.75 electrons, and dxy + dx²−y² − (dxz + dyz)/2 − dz² is +0.05, with z along the axis of Vzz. These counts move charge from anions to cations, so they compare only between sites with like neighbours, and to about 0.03 electron. A positive imbalance makes Vzz more positive, but uneven p orbitals, which aren't counted, often outweigh it.", "At Hf and Mo, a coarser mesh of k-points may change the gradient by up to a quarter, or by 0.04 × 10²¹ V/m² where it is small.", "The gradients are those of the magnetic state, whose order, uneven filling of the orbitals or slight distortion can give a site a gradient or an asymmetry that the structure's symmetry forbids. Where it makes a site's atoms differ, the largest is given. Vzz runs from +2.36 to +3.27 at Co. An NQR line leaves out the hyperfine field of that order, which would split it.", "The remaining notes are on the crystal's structure and ground state.", "In its magnetic order, a distortion strains the crystal by up to 1.3% and shifts atoms by up to 0.04 Å, which is averaged out in the structure that is given."]}, "run_times": {"this_property": ["r²SCAN single point with electric field gradients, 2 runs (24 atoms, spin-polarised): 1.9 min (240 k-points) and 2.8 min (540 k-points) on 16 vCPUs (AMD EPYC).", "r²SCAN single point (24 atoms, 240 k-points, spin-polarised): 2.5 min on 16 vCPUs (AMD EPYC).", "Together these used 1.9 vCPU-hours."]}}